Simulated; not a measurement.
{"formula": "BaIrCuZn", "space_group": "R3m", "property": "Bader charges", "method": {"name": "r²SCAN, with Bader's analysis of the density", "program": "our DFT code", "known_error": "In our tests on over 100 crystals, our DFT code's and VASP's mean charges of an element differed by 0.01 e in the median, and by about 0.3 e at most, in perchlorates, where our DFT code's match a calculation with all the electrons."}, "notes": ["A Bader charge is not an oxidation state: in a salt it's usually smaller, and in an alloy it also counts how the atoms share the space.", "Our own script averages the atoms' charges, and gives any maximum of the density on a bond between two like atoms of a non-metal or metalloid to those atoms.", "Electrons between the atoms, as in an electride, count as an atom's unless the density has a maximum there.", "The values leave out spin–orbit coupling."], "structure": {"cell": {"a": 4.366, "c": 16.528}, "sites": [["Ba", "3a", 0, 0, 0], ["Ir", "3a", 0, 0, 0.1863], ["Cu", "3a", 0, 0, 0.8187], ["Zn", "3a", 0, 0, 0.5094]], "relaxed_in": "r²SCAN", "starting_structure": "a calculated one from the Alexandria database"}, "values": {"mean_charges_e": {"Ba": 1.23, "Ir": -1.24, "Cu": -0.15, "Zn": 0.16}, "mean_basin_volumes_Å3": {"Ba": 29.3, "Ir": 27.2, "Cu": 17.2, "Zn": 17.1}}, "ground_state": {"method": "r²SCAN", "program": "our DFT code", "energy_above_hull_meV_per_atom": 37, "magnetic_order": "none"}, "run_times": {"this_property": ["Our DFT code, r²SCAN single point with Bader charges (4 atoms, 2,560 k-points): 41 s on 4 vCPUs (AMD EPYC)."]}}